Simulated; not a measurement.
{"formula": "Ba2Au4In2Al", "space_group": "I4/mmm", "property": "optical response and colour of a metal", "method": {"name": "r²SCAN", "program": "dft", "known_error": "In our tests on 21 metals, its reflectance near 633 nm missed the measured one by 4 percentage points in the median, but by 19 to 28 in copper, TiN and AuAl₂, and in an earlier test by 38 in VN."}, "notes": ["The spectrum is that of independent particles, without local fields or spin–orbit coupling. The free electrons' damping isn't calculated, but taken as 0.1 eV. The transitions between bands are smeared by 0.1 eV, and their lifetimes, which would smooth peaks and dips, are left out.", "A reflectance is a flat surface's at normal incidence, and the colour is that of its mirror reflection in daylight. They and ε are means over polarisations. The film is free-standing and has that mean ε, and the sunlight is AM1.5G. The sphere is far smaller than the wavelength, and a value for a range is a mean over photon energy.", "r²SCAN puts the filled d bands of Au too high, so any transitions from them begin too low, in a true metal by some tenths of an eV.", "The lowest plasmon is taken as the first energy at which ε₁ rises through zero with an ε₂ under 2, or under 5 if that zero is sharp. The strongest peak of energy loss can lie far higher. Over 8 eV ε₁ often grazes zero, so the plasmon can be many eV wide, and another zero could have counted. Its energy hasn't been tested against measurement."], "values": {"unscreened_plasma_energy_of_free_electrons_eV": 5.2, "least_unscreened_plasma_energy_over_polarisations_eV": 5.14, "polarisation_of_plasmon_and_onset": "none, as they are those of the mean ε", "lowest_plasmon_eV": 10.33, "interband_onset_eV": null, "reflectance_percent": {"450 nm": 51, "550 nm": 55, "633 nm": 65, "650 nm": 66}, "permittivity_at_633_nm": {"ε1": -8.7, "ε2": 11}, "interband_ε2": {"0.5 eV": 35, "0.75 eV": 45, "1 eV": 34, "1.25 eV": 23, "1.5 eV": 17, "2 eV": 9.9, "3 eV": 8.7, "5 eV": 4.9}, "plasmonic_quality_−ε1/ε2_at_633_nm": 0.82, "colour_CIELAB": {"L*": 80, "a*": 5, "b*": 6, "C*": 8}, "sunlight_absorbed_by_an_opaque_piece_percent": 34, "daylight_through_a_10_nm_film_percent": 39, "width_of_hyperbolic_range_eV": 0.0, "absorption_of_a_small_sphere_in_water_um2_per_um3": {"400 to 700 nm": 26, "700 to 1350 nm": 5.0}, "mean_interband_ε2_from_800_to_2500_nm": 31}, "structure": {"cell": {"a": 7.185, "c": 9.06}, "sites": [["Ba", "4d", 0, 0.5, 0.25], ["Au", "8h", 0.2536, 0.2536, 0], ["In", "4e", 0, 0, 0.3309], ["Al", "2a", 0, 0, 0]], "relaxed_in": "r²SCAN", "starting_structure": "a calculated one from the Alexandria database"}, "ground_state": {"method": "r²SCAN", "program": "dft", "energy_above_hull_meV_per_atom": 125, "magnetic_order": "none"}, "notes_on_the_results": {"notes": ["The free electrons' plasma energy is 5.20 eV (5.1 across c and 5.3 along c). The mean ε₁ first rises through zero at 7.97 eV, but with an ε₂ of 2.3 that is too damped to count as a plasmon. With such a loss a zero counts only if its width is under a fifth of its energy, and this one's width is more than that energy. The lowest zero that is sharp, or has little loss, is the plasmon at 10.33 eV. By axis, the lowest plasmons are: none under 8 eV (a zero at 7.99 eV is too damped) across c and 4.10 eV along c.", "The mean ε₂ of the transitions between bands is already over 1 at 0.3 eV, the lowest energy that is looked at, so no onset is given. A clear window, in which it stays under 1 just above the plasmon, is looked for only where the plasmon lies under 5 eV.", "At 633 nm, depending on the polarisation, it reflects 67% across c and 60% along c, a contrast of 7 points.", "Between 0.5 and 5 eV, a small sphere of it in water absorbs with its most prominent peak at 3.90 eV, where its cross-section for each volume is 79 μm² per μm³ and ε is −1.8 + 3.2i for the polarisation that absorbs most. The sphere's plasmon needs ε₁ near −3.5 and a small ε₂.", "From 7.51 eV to 7.98 eV, ε₁ is negative for one polarisation and positive for another, and that is the widest of several such stretches. But to count as hyperbolic it has to be larger in size than ε₂ in both, and no such range is 0.05 eV wide. Within that stretch it comes nearest at 7.80 eV, where ε is −0.27 + 2.1i across c and 0.24 + 2.5i along c."]}, "run_times": {"this_property": ["r²SCAN single point with independent-particle optics (9 atoms, 7×7×7 k-mesh, 140 bands, k·p interpolation between the k-points): 2.6 min on 4 vCPUs (Intel Xeon)."]}}